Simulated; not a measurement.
{"property": "how strain changes a hop's barrier", "host": "θ-Al2O3", "formula": "Al2O3", "defect": "an interstitial Cr", "symbol": "Cr_i", "method": "Plane-wave PAW DFT, in a supercell of 190 sites with one k-point away from Γ, Gaussian smearing of 0.01 eV and no symmetry, at 0 K and without vibrations, dispersion or spin–orbit coupling. The starts are the lowest form and the highest saddle of the lowest path for long-range travel that a search with elastic bands had found in r²SCAN, without strain and with an older build. r²SCAN relaxed the atoms to 0.005 eV/Å without strain, and to 0.01 at each strain of the series. The saddle, to twice those forces, came from a minimum-mode search that tested its curvature and order once but not its ends, and was mostly followed by relaxations across that mode and our own Newton steps along it. HSE06 and PBEsol each moved the atoms again, without strain. Each method has its own lattice and elastic constants, and its cutoff's middle is 570 eV in r²SCAN, 510 eV in HSE06 and 510 eV in PBEsol. Each relaxed cell was searched for lower electronic states, with an open shell's net spin held. A strained one starts from the unstrained structure and magnetic order, so another form may come lower under strain. Dipoles come from the stress less the perfect supercell's, averaged over the defect's own symmetry.", "known_error": "This kind missed its check against measurements. The main methods missed five measured migration volumes, all small, by 93% of their mean size on average. Only one was in a host with a gap, germanium, where r²SCAN has the right sign but over twice the size. No saddle's anisotropy was checked. A migration volume can depend on the supercell's size, mostly in oxides and Ge. In r²SCAN a larger supercell changed 13 of 77 migration volumes by over 10% and 0.5 Å³, with a median of 19% among those. Ten of them were among the 32 in oxides, and two among the five in Ge.", "definitions": "Strain and stress are positive in tension. The conventional cell's a lies along x and its b in the plane of x and y, and tensors are listed as xx, yy, zz, yz, xz and xy. The elastic dipole is minus the formation energy's slope in the strain, with the atoms' chemical potentials fixed. The relaxation volume is that energy's slope in the pressure, where 1 Å³ is 6.24 meV/GPa. It's the crystal's change of volume at a fixed number of sites. An atom's listed neighbours are only its nearest, and may leave out bonds that are over about a tenth longer. The barrier is the saddle's energy over the lowest form's, which needn't lie beside it, and leaves out the defect's formation. The migration dipole is the saddle's less the mean over the lowest form's orientations, and a positive migration volume means that pressure raises the barrier. Under biaxial strain the crystal is a film on the named plane with a free face, and under uniaxial stress a bar along the named direction with free sides, both by linear elasticity.", "notes": ["Another saddle on the path lay within 0.15 eV of this one, and could become the highest under strain.", "This charge needn't be the stable one at a given Fermi level.", "Without strain, one such path runs only along one line, or any equivalent one, and the search found none as low that spreads further.", "All the methods share a supercell and k-point that needn't have the host's symmetry. Where an unpaired electron has nearly equal orbitals to choose from, that can pick one or turn the dipole."], "host_crystal": {"space_group": "C2/m", "a_b_c_Å": {"r²SCAN": [11.809, 2.91, 5.621], "HSE06": [11.802, 2.908, 5.615], "PBEsol": [11.814, 2.919, 5.635]}, "β_in_r²SCAN_degrees": 104.1, "volume_per_atom_Å3": {"r²SCAN": 9.37, "HSE06": 9.35, "PBEsol": 9.42}, "bulk_modulus_GPa": {"r²SCAN": 203, "HSE06": 203, "PBEsol": 190}, "elastic_constants_in_r²SCAN_GPa": {"C11": 298, "C12": 123, "C13": 147, "C15": -30, "C22": 428, "C23": 71, "C25": 16, "C33": 444, "C35": 17, "C44": 83, "C46": 23, "C55": 113, "C66": 133}, "band_gap_eV": {"r²SCAN": 5.57, "HSE06": 6.6, "PBEsol": 4.55}, "gap_under_pressure_meV_per_GPa": {"r²SCAN": 44.9, "HSE06": 45.4, "PBEsol": 44.9}}, "lowest_form": {"charge": 0, "net_spin_μB": 4, "structure_in_r²SCAN": {"point_group_within_0.04_Å": "1", "in_words": "One Cr lies between the sites, with 2 O at 1.89 to 1.90 Å, 1 O at 2.27 Å, 3 Al at 2.28 to 2.47 Å and 1 Al at 2.65 Å. The host's other largest moves are O by 0.38 Å, O by 0.37 Å, Al by 0.32 Å and Al by 0.32 Å. The largest moments, in μB, are 3.25 on Cr and 0.10 on O.", "nearest_atoms_Å": ["Cr 0.00 0.00 0.00", "O -1.65 -0.49 0.78", "O 1.49 1.07 -0.49", "O 1.25 -1.83 -0.47", "Al -1.96 -0.41 -1.10", "Al 1.60 0.98 1.42", "Al 1.71 -0.44 -1.73", "Al 1.52 -1.74 1.31"]}, "Bader_charges_and_volumes_in_r²SCAN": "Cr +0.12 e and 13.9 Å³; the perfect host's Al +2.59 e and 3.3 Å³; the perfect host's O -1.73 e and 13.4 Å³", "elastic_dipole_eV": {"r²SCAN": [27.9, 10.3, 25.1, 2.0, -1.8, 2.7], "HSE06": [27.8, 10.9, 24.7, 2.3, -1.4, 2.8], "PBEsol": [25.6, 10.1, 23.3, 1.8, -1.2, 2.4]}, "relaxation_volume_Å3": {"r²SCAN": 17.1, "HSE06": 17.2, "PBEsol": 17.0}}, "saddle": {"charge": 0, "net_spin_μB": 4, "structure_in_r²SCAN": {"point_group_within_0.04_Å": "m", "in_words": "One Cr lies between the sites, with 3 O at 1.90 to 2.03 Å, 1 Al at 2.24 Å and 3 Al at 2.45 to 2.47 Å. The host's other largest moves are O by 0.43 Å, Al by 0.36 Å and Al by 0.31 Å. The largest moments, in μB, are 3.22 on Cr, 0.11 on O and 0.11 on Al.", "nearest_atoms_Å": ["Cr 0.00 0.00 0.00", "O 1.71 0.01 -0.83", "O -1.35 -1.43 0.50", "O -1.35 1.43 0.50", "Al 1.96 0.00 1.10", "Al -1.54 -1.35 -1.35", "Al -1.53 1.35 -1.35", "Al -1.72 0.00 1.77"]}, "Bader_charges_and_volumes_in_r²SCAN": "Cr +0.09 e and 14.1 Å³", "elastic_dipole_eV": {"r²SCAN": [28.0, 8.7, 25.9, 0.0, -2.7, 0.0], "HSE06": [27.9, 8.9, 25.1, 0.0, -2.2, 0.0], "PBEsol": [25.6, 8.4, 24.1, 0.0, -2.0, 0.0]}, "relaxation_volume_Å3": {"r²SCAN": 16.9, "HSE06": 16.8, "PBEsol": 16.8}}, "hop": {"largest_moves_between_its_ends": "Cr by (0.0, -0.8, 0.0) Å", "barrier_eV": {"r²SCAN": 0.09, "HSE06": 0.12, "PBEsol": 0.07}, "migration_dipole_eV": {"r²SCAN": [0.2, -1.6, 0.8, 0.0, -0.9, 0.0], "HSE06": [0.1, -1.9, 0.5, 0.0, -0.8, 0.0], "PBEsol": [0.1, -1.6, 0.8, 0.0, -0.8, 0.0]}, "migration_volume_Å3": {"r²SCAN": -0.2, "HSE06": -0.3, "PBEsol": -0.3}, "slopes_of_the_barrier": {"meV_per_%_of_biaxial_strain": {"(0 0 1)": {"r²SCAN": 20, "HSE06": 22, "PBEsol": 22}}, "meV_per_%_of_strain_under_uniaxial_stress": {"[1 0 0]": {"r²SCAN": 0, "HSE06": -2, "PBEsol": 1}}}, "classical_rates_with_an_assumed_prefactor_of_1e13_per_s": {"at_400_°C": "A method's barrier is under 3 kT, so such a rate doesn't apply."}}, "agreement_of_the_methods": "Each of the defect's volumes and slopes has 3 methods. Of the 3 that aren't close to zero, they agree on every sign, and their range is a median 1% of the largest size.", "series_in_r²SCAN": {"hydrostatic_pressure": {"volume_change_%": [-1.5, 0.0, 1.5], "pressure_GPa": [3.14, 0.0, -2.97], "lowest_form": {"change_in_formation_energy_meV": [330, 0, -320], "mean_distance_from_Cr_to_its_2_nearest_O_Å": [1.89, 1.895, 1.901]}, "saddle": {"change_in_formation_energy_meV": [327, 0, -316], "mean_distance_from_Cr_to_its_3_nearest_O_Å": [1.977, 1.984, 1.992]}, "barrier_eV": [0.084, 0.087, 0.091]}, "biaxial_strain_on_(0 0 1)": {"strain_%": [-2.0, -1.0, 0.0, 1.0, 2.0], "stress_GPa": [-8.51, -4.3, 0.0, 4.27, 8.45], "volume_change_per_unit_strain": 1.5, "lowest_form": {"change_in_formation_energy_meV": [546, 262, 0, -246, -484], "mean_distance_from_Cr_to_its_2_nearest_O_Å": [1.882, 1.889, 1.895, 1.902, 1.909]}, "saddle": {"change_in_formation_energy_meV": [511, 243, 0, -224, -436], "mean_distance_from_Cr_to_its_3_nearest_O_Å": [1.957, 1.97, 1.984, 1.998, 2.012]}, "barrier_eV": [0.052, 0.068, 0.087, 0.109, 0.135]}, "uniaxial_stress_along_[1 0 0]": {"strain_%": [-1.0, 0.0, 1.0], "stress_GPa": [-2.09, 0.0, 2.14], "volume_change_per_unit_strain": 0.45, "lowest_form": {"change_in_formation_energy_meV": [172, 0, -169], "mean_distance_from_Cr_to_its_2_nearest_O_Å": [1.892, 1.895, 1.899]}, "saddle": {"change_in_formation_energy_meV": [172, 0, -169], "mean_distance_from_Cr_to_its_3_nearest_O_Å": [1.981, 1.984, 1.988]}, "barrier_eV": [0.087, 0.087, 0.086]}}, "run_times": ["r²SCAN relaxation and search for lower states of the perfect supercell, in the DFT code (190 atoms): 121 s on 8 vCPUs (AMD EPYC).", "r²SCAN relaxation and search for lower states, in the DFT code (191 atoms): 259 s on 8 vCPUs (AMD EPYC 9755).", "r²SCAN relaxations and searches for lower states under strain of the perfect supercell, in the DFT code, 3 runs (190 atoms): 175 to 450 s each on 8 vCPUs (AMD EPYC).", "r²SCAN relaxations and searches for lower states under strain, in the DFT code (191 atoms): 2,212 s on 8 vCPUs (AMD EPYC 9755).", "r²SCAN saddle search and search for lower states, in the DFT code (191 atoms): 1,783 s on 8 vCPUs (AMD EPYC 9755).", "r²SCAN saddle searches and searches for lower states under strain, in the DFT code (191 atoms): 2,119 s on 8 vCPUs (AMD EPYC 9755).", "HSE06 relaxation and search for lower states of the perfect supercell, in the DFT code (190 atoms): 25 s on one H200.", "HSE06 relaxation and search for lower states, in the DFT code (191 atoms): 34 s on one H100.", "HSE06 saddle search and search for lower states, in the DFT code (191 atoms): 34 s on one H100.", "PBEsol relaxation and search for lower states of the perfect supercell, in the DFT code (190 atoms): 55 s on 8 vCPUs (AMD EPYC).", "PBEsol relaxation and search for lower states, in the DFT code (191 atoms): 220 s on 8 vCPUs (AMD EPYC 9755).", "PBEsol saddle search and search for lower states, in the DFT code (191 atoms): 141 s on 8 vCPUs (AMD EPYC 9755)."]}